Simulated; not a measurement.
{"formula": "C9H6Cl3NO", "space_group": "P2_1/c", "property": "orbital make-up of the electronic states", "method": {"name": "r²SCAN+rVV10, with Löwdin's projections of the states", "program": "our DFT code", "known_error": "In our tests on 61 crystals, our DFT code and VASP agreed within 0.05 eV on a centre and 1 point on a share nine times in ten, but another choice of orbitals often changes a share by 10 to 60% of itself, and typically moves a centre by 0.1 eV, or by 0.3 for an early metal's d and 0.7 for a metal's p."}, "notes": ["Our DFT code projects the states on free atoms' orbitals, made orthogonal by Löwdin's method, and our own script averages over energy, so counts and shares are approximate.", "A shell's centre is the mean energy of the middle 80% of its filled states, over all its element's atoms, and its marks are the means around their 10% and 90% points. Its count includes its share of the bonds, so a formally empty shell has one too.", "Energies are from the valence-band top, and states are counted down to −12 eV. A shell may have gaps between its marks, so its centre is a mean and needn't be a level. Weight in a distant band can pull a mark far out, and the centre too.", "The shares of the highest filled and the lowest empty state are means over any states that are degenerate with them. Those within 0.3 eV can differ, since a flatter band nearby can outweigh that state.", "The rest of the states lies in shells that aren't named, such as most elements' outer s, or in no orbital, as between the atoms.", "The remaining notes are on the crystal's structure and ground state.", "In a crystal of molecules, the gap in r²SCAN+rVV10 was typically 35 to 45% narrower than by G₀W₀ in our tests."], "caution": "Some of these results are doubtful; see the notes after them.", "structure": {"cell": {"a": 8.438, "b": 14.496, "c": 7.918, "beta": 93.14}, "sites": [["C", "4e", 0.0797, 0.0458, 0.2173], ["C", "4e", 0.0941, 0.6654, 0.4109], ["C", "4e", 0.1583, 0.1963, 0.2593], ["C", "4e", 0.156, 0.2086, 0.7605], ["C", "4e", 0.2449, 0.046, 0.3148], ["C", "4e", 0.2805, 0.1456, 0.3411], ["C", "4e", 0.2829, 0.1644, 0.8471], ["C", "4e", 0.4053, 0.1898, 0.4275], ["C", "4e", 0.4054, 0.214, 0.9295], ["H", "4e", 0.0691, 0.723, 0.4929], ["H", "4e", 0.0603, 0.1689, 0.6998], ["H", "4e", 0.1449, 0.6077, 0.4823], ["H", "4e", 0.2835, 0.0897, 0.8508], ["H", "4e", 0.4994, 0.1508, 0.4932], ["H", "4e", 0.5006, 0.1779, 0.9986], ["O", "4e", -0.0003, 0.5207, 0.6793], ["N", "4e", 0.0443, 0.1365, 0.1826], ["Cl", "4e", 0.2349, 0.5191, 1.0037], ["Cl", "4e", 0.247, 0.7067, 0.2744], ["Cl", "4e", 0.3821, 0.5089, 0.6794]], "relaxed_in": "r²SCAN+rVV10", "starting_structure": "a measured one from the Crystallography Open Database"}, "values": {"filled_shells": {"C 2p": {"electrons_per_atom": 2.6, "centre_eV": -5.1, "lower_mark_eV": -9.3, "upper_mark_eV": -1.0}, "H 1s": {"electrons_per_atom": 0.7, "centre_eV": -5.79, "lower_mark_eV": -9.9, "upper_mark_eV": -2.9}, "O 2p": {"electrons_per_atom": 4.6, "centre_eV": -3.69, "lower_mark_eV": -6.9, "upper_mark_eV": -1.1}, "N 2p": {"electrons_per_atom": 3.2, "centre_eV": -5.86, "lower_mark_eV": -10.7, "upper_mark_eV": -0.7}, "Cl 3p": {"electrons_per_atom": 5.1, "centre_eV": -2.88, "lower_mark_eV": -6.4, "upper_mark_eV": -1.6}}, "shares_within_0.3_eV_of_the_valence_band_top_percent": {"C 2p": 66, "N 2p": 18, "O 2p": 8, "Cl 3p": 6, "H 1s": 1, "the rest": 1}, "shares_within_0.3_eV_of_the_conduction_band_bottom_percent": {"C 2p": 58, "Cl 3p": 20, "O 2p": 11, "N 2p": 2, "the rest": 8}, "shares_of_the_highest_filled_state_percent": {"C 2p": 69, "N 2p": 16, "O 2p": 8, "Cl 3p": 5, "H 1s": 1, "the rest": 1}, "shares_of_the_lowest_empty_state_percent": {"C 2p": 58, "Cl 3p": 20, "O 2p": 10, "N 2p": 2, "the rest": 9}}, "ground_state": {"method": "r²SCAN+rVV10", "program": "our DFT code", "energy_above_hull_meV_per_atom": 269, "magnetic_order": "none"}, "notes_on_the_results": {"notes": ["What a shell has below the lowest energy that is counted, as in the 2s bands of N, O and F, is left out, so its count can be short. That limit may run through a band here, so the marks and centres of N 2p may depend on it.", "The remaining notes are on the crystal's structure and ground state.", "Its volume ends 6% smaller than in the measured structure from which it began. The calculation leaves out thermal and zero-point expansion."]}, "run_times": {"this_property": ["Our DFT code, r²SCAN+rVV10 single point with density of states (80 atoms, 36 k-points, 196-point k-mesh for the density of states): 6.1 min on 16 vCPUs (Intel Xeon)."]}}